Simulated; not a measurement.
{"subject": "Segregation of Zn to the coincidence interface of Cu(111) with Si-terminated 3C-SiC(111)", "series": ["Guests at the coincidence interface of Cu(111) with Si-terminated 3C-SiC(111), in which the guest changes", "Zn at the interfaces of Cu (fcc), in which the other material or the faces that meet changes"], "method": "Plane-wave PAW r²SCAN, at a cutoff of 450 eV, with no spin–orbit coupling, zero-point energy or entropy. The periodic cell has 163 sites and one guest for every 0.72 nm² of the interface, 9.1 Å from its images. Its size is fixed, and its second interface, whose atoms are held, is 14.4 Å away across the Cu. The learned potential PET-MAD proposed forms at the interface from 25 starts. r²SCAN relaxed 7 of those forms, mostly the likeliest to be lowest. The perfect crystal, in a cell of 108 sites, was searched likewise. The starts had the guest both on sites and in holes, and an atom that it replaces goes to the perfect crystal. A guest beside a vacancy wasn't tried, and a large one may lie lower there. Nor was it tried on the sites of the SiC or inside that, where it may lie lower. Relaxations ran to 0.015 eV/Å, looser than the program's default, on 6 k-points with a Gaussian smearing of 0.25 eV. Each energy is a single point on 34 k-points, at a smearing of 0.15 eV, with a search for lower electronic states, extrapolated to no smearing. In those the program solves a few k-points and interpolates to the rest, which isn't its default, and the search's trials take a coarser mesh. The other cells' meshes are about as dense. The other methods are such single points on r²SCAN's lowest structures, scaled to their own volume of Cu: PBEsol (390 eV, lengths × 0.9964) and RPBE (390 eV, lengths × 1.0269). Neighbours are an element's atoms up to 1.25 times as far as its nearest. A segregation energy is a form's energy less that of the guest's lowest form in the perfect crystal, so a negative one means that the interface binds it. Whether the guest would dissolve or precipitate isn't tested.", "known_errors": "In our tests on 6 cases at interfaces, twice the area moved the lowest segregation energy by 0.04 eV on average (8% of the mean size, and at most 0.11 eV), and the change in the work of separation by 0.07 eV on average (8% of the mean size, and at most 0.18 eV). Harder searches on other potentials found a form over 0.05 eV lower, in the bulk or at the interface, in none of 20 random cases, and on the faces in 4 of 20. None of those tests had a compound wire or SiO2. ", "lab_check": "Too few measurements could be compared to pass or fail our segregation energies at interfaces. Against the only one, a loosely measured enthalpy at Al's interface with Al₂O₃, r²SCAN bound the guest too weakly, by 57% of the measured size.", "clean_interface": {"method": "r²SCAN", "surface_cells_of_wire_and_partner": [13, 9], "angle_between_their_shortest_lattice_vectors_deg": 13.9, "wire_strain_percent": 0, "partner_principal_strains_percent": [-1.4, -1.4], "wire_thickness_A": 14.4, "partner_thickness_A": 10.3, "wire_atoms_in_a_full_layer": 13, "wire_atoms_added_at_the_interface": 0, "wires_outer_layers": [{"atoms": 13, "spacing_from_the_partners_first_layer_A": 2.2}], "pairs_across_the_interface": {"Cu-C": {"shortest_A": 2.81}, "Cu-Si": {"shortest_A": 2.33, "within_2.92_A": {"pairs_per_nm2": 26.4, "mean_A": 2.55}}}, "work_of_separation_J_m2": 3.3, "work_of_parting_one_layer_within_the_wire_J_m2": 2.95, "found_by": "learned potentials' searches over translations and the number of the wire's atoms, with the lowest forms relaxed in r²SCAN. The orientation and termination were chosen, and the interface was kept sharp."}, "in_the_perfect_crystal": [{"form": "in place of Cu", "r²SCAN": {"site_without_the_guest": {"neighbours": "12 Cu at a mean 2.53 Å", "Voronoi_volume_A3": 11.4}, "guest_to_neighbours_A": {"Cu": [2.54, 2.54, 2.54, 2.54, 2.54, 2.54, 2.54, 2.54, 2.54, 2.54, 2.54, 2.54]}, "guest_Voronoi_volume_A3": 11.6, "largest_move_of_the_host_A": 0.02, "guest_Bader_charge_e": 0.24}}], "at_the_interface": [{"form": "in place of Cu, 3.2 Å from the plane", "such_places_per_nm2": 4.17, "r²SCAN": {"site_without_the_guest": {"neighbours": "12 Cu at a mean 2.54 Å", "Voronoi_volume_A3": 11.6}, "guest_to_neighbours_A": {"Cu": [2.52, 2.53, 2.53, 2.53, 2.53, 2.54, 2.56, 2.57, 2.57, 2.58, 2.62, 2.63]}, "guest_Voronoi_volume_A3": 11.8, "largest_move_of_the_host_A": 0.05, "guest_Bader_charge_e": 0.24, "segregation_energy_eV": 0.0}}, {"form": "in place of Cu, 3.2 Å from the plane", "such_places_per_nm2": 1.39, "r²SCAN": {"site_without_the_guest": {"neighbours": "12 Cu at a mean 2.53 Å", "Voronoi_volume_A3": 11.5}, "guest_to_neighbours_A": {"Cu": [2.54, 2.54, 2.54, 2.54, 2.54, 2.54, 2.56, 2.56, 2.56, 2.56, 2.56, 2.56]}, "guest_Voronoi_volume_A3": 11.7, "largest_move_of_the_host_A": 0.03, "guest_Bader_charge_e": 0.23, "segregation_energy_eV": 0.01}}, {"form": "in place of Cu, 3.2 Å from the plane", "such_places_per_nm2": 4.17, "r²SCAN": {"site_without_the_guest": {"neighbours": "12 Cu at a mean 2.54 Å", "Voronoi_volume_A3": 11.5}, "guest_to_neighbours_A": {"Cu": [2.51, 2.52, 2.53, 2.53, 2.54, 2.54, 2.55, 2.56, 2.57, 2.57, 2.59, 2.64]}, "guest_Voronoi_volume_A3": 11.8, "largest_move_of_the_host_A": 0.05, "guest_Bader_charge_e": 0.24, "segregation_energy_eV": 0.01}}, {"form": "in place of Cu, 3.2 Å from the plane (the tightest site)", "such_places_per_nm2": 4.17, "r²SCAN": {"site_without_the_guest": {"neighbours": "12 Cu at a mean 2.53 Å", "Voronoi_volume_A3": 11.4}, "guest_to_neighbours_A": {"Cu": [2.52, 2.53, 2.53, 2.53, 2.54, 2.54, 2.54, 2.55, 2.55, 2.55, 2.57, 2.59]}, "guest_Voronoi_volume_A3": 11.7, "largest_move_of_the_host_A": 0.05, "guest_Bader_charge_e": 0.22, "segregation_energy_eV": 0.02}}, {"form": "in place of Cu, 3.2 Å from the plane", "such_places_per_nm2": 4.17, "r²SCAN": {"site_without_the_guest": {"neighbours": "12 Cu at a mean 2.52 Å", "Voronoi_volume_A3": 11.4}, "guest_to_neighbours_A": {"Cu": [2.51, 2.51, 2.53, 2.53, 2.53, 2.53, 2.53, 2.54, 2.56, 2.56, 2.57, 2.58]}, "guest_Voronoi_volume_A3": 11.6, "largest_move_of_the_host_A": 0.03, "guest_Bader_charge_e": 0.21, "segregation_energy_eV": 0.04}}, {"form": "in place of Cu, 1.1 Å from the plane (the roomiest site)", "such_places_per_nm2": 4.17, "r²SCAN": {"site_without_the_guest": {"neighbours": "9 Cu at a mean 2.54 Å, 3 Si at a mean 2.83 Å and 3 C at a mean 3.37 Å", "Voronoi_volume_A3": 12.4}, "guest_to_neighbours_A": {"Cu": [2.46, 2.52, 2.52, 2.53, 2.53, 2.54, 2.55, 2.58, 2.6], "Si": [2.73, 2.82, 3.17], "C": [3.2, 3.51, 3.59]}, "guest_Voronoi_volume_A3": 12.7, "largest_move_of_the_host_A": 0.08, "guest_Bader_charge_e": 0.25, "segregation_energy_eV": 0.06}}], "lowest_form": {"segregation_energy_eV": {"r²SCAN": 0.0, "PBEsol": 0.0, "RPBE": -0.02}, "agreement": "In r²SCAN, PBEsol and RPBE the value is within 0.05 eV of zero."}, "cohesion": {"method": "The cell is parted between its two materials by 13 Å of vacuum, with a dipole correction, and relaxed. The change in the work of separation is the guest's energy on the faces less that in its lowest form at the interface (Rice and Wang's measure), so a positive one strengthens it and a negative one embrittles it. This is ideal brittle parting, with no plasticity, and it matters only as far as the guest gathers there. r²SCAN relaxed 4 of the potential's forms on the faces. The two materials stay joined at the cell's second interface.", "lab_check": "This sort missed its lab check, of the sign of a guest's effect on adhesion. With the guest in the lowest form that counted on either face, r²SCAN (in some cases r²SCAN+rVV10) had the right sign in 12 of 13 cases where it lowers a measured adhesion, and in 6 of 11 where it raises one (3 of 11 before we found values on oxides' faces unsound, and stopped counting them). With the guest kept on the wire's face those were 9 of 13 and 9 of 11. Most of the measurements are loose, and a bare face can be far more reactive than a real one.", "doubts": ["Some of these results are doubtful; see the notes after them."], "with_the_guest_on_the_face_of_the_wire": {"form": "in place of Cu, in the outermost plane of the face of Cu", "r²SCAN": {"site_without_the_guest": {"neighbours": "9 Cu at a mean 2.52 Å"}, "guest_to_neighbours_A": {"Cu": [2.54, 2.54, 2.54, 2.54, 2.54, 2.54, 2.63, 2.63, 2.63]}, "largest_move_of_the_host_A": 0.03, "guest_Bader_charge_e": 0.19, "change_in_work_function_eV": -0.01, "segregation_energy_eV": -0.25}, "change_in_work_of_separation_eV_per_guest": {"r²SCAN": -0.25, "PBEsol": -0.25, "RPBE": -0.18}, "at_this_coverage": {"r²SCAN": {"J_m2": -0.06, "percent_of_the_clean_work": -1.7}}, "agreement": "The methods agree on the sign. In r²SCAN, PBEsol and RPBE it lowers the work of this parting, which isn't the easiest. They span 0.07 eV, or 28% of the largest."}, "with_the_guest_on_the_face_of_the_other_material": {"form": "added, 1.8 Å beyond the outermost plane of the face of SiC", "r²SCAN": {"guest_to_neighbours_A": {"Si": [2.41, 2.42, 2.43], "C": [2.56]}, "largest_move_of_the_host_A": 0.32, "guest_Bader_charge_e": 0.14, "change_in_work_function_eV": -0.33, "segregation_energy_eV": -0.37}, "change_in_work_of_separation_eV_per_guest": {"r²SCAN": -0.37, "PBEsol": -0.86, "RPBE": -0.8}, "at_this_coverage": {"r²SCAN": {"J_m2": -0.08, "percent_of_the_clean_work": -2.5}}, "agreement": "The methods agree on the sign. In r²SCAN, PBEsol and RPBE it lowers the work of separation of the interface. They span 0.49 eV, or 57% of the largest."}, "notes_on_the_results": {"doubts": ["In r²SCAN, PBEsol and RPBE, on the faces, the cell without the guest is magnetic, and the guest can change its moments.", "The clean Cu parts more easily within itself, so this isn't where the joint would break, and its own atoms may also gain by staying on the other face."]}}, "structure": {"about": "The lowest form at the interface, relaxed in r²SCAN, in Å, from the guest outwards. The interface is normal to z.", "cell": [[8.849, 2.189, 0.0], [-6.32, 6.568, 0.0], [0.0, 0.0, 24.691]], "atoms": "Zn 0.00 0.00 0.00; Cu -1.28 2.17 -0.03; Cu -1.28 -2.18 -0.09; Cu 1.29 -2.18 -0.03; Cu 2.53 0.02 -0.01; Cu 1.25 2.20 -0.02; Cu -1.34 -0.70 2.04; Cu 1.25 0.74 -2.10; Cu -0.01 -1.45 -2.12; Cu -2.57 -0.01 -0.05; Cu -1.29 0.73 -2.11; Cu 1.25 -0.73 2.19; Cu 0.00 1.47 2.17; Cu -0.01 -2.84 1.99; Cu 2.52 -1.44 -2.10; Cu -0.02 2.92 -2.11; Cu -2.56 1.45 2.08; Cu 2.52 1.46 2.16; Cu -2.55 -1.45 -2.13; Cu -1.21 3.62 1.99; Cu -2.55 -2.91 1.93; Cu 3.77 -0.79 2.02; Cu 1.26 -3.63 -2.10; Cu 3.77 0.75 -2.11; Cu -3.80 2.19 -0.01; Cu 3.80 -2.20 -0.05; Cu 2.51 2.93 -2.10; Cu 1.31 3.69 2.01; Cu -1.27 -3.64 -2.13; Cu -2.54 2.92 -2.10; Cu 2.55 -2.93 2.08; Cu 1.25 -0.72 -4.17; Cu -3.82 0.74 -2.09; Cu -0.02 1.46 -4.17; Cu -3.87 -0.76 2.00; Cu -1.29 -0.72 -4.17; Si 1.23 0.75 4.28; Si -1.73 0.04 4.26; Si 0.37 -2.16 4.26; Cu 5.03 0.00 -0.09; Cu 2.50 1.48 -4.17; Cu -0.01 -2.90 -4.18; Cu -5.10 0.02 -0.03; C -0.46 1.24 4.92; Cu -2.56 1.47 -4.17; Si -0.87 2.95 4.26; C 1.64 -0.96 4.92; C -1.31 -1.67 4.91; Si 3.32 -1.46 4.26; Cu 5.04 -1.46 -2.13; Cu 2.51 -2.91 -4.17; Cu 3.77 -0.72 -4.17; Cu -5.07 1.50 2.08; Cu 1.24 3.66 -4.17; Cu -1.28 3.65 -4.17; Cu -2.55 -2.91 -4.18; Cu -3.82 -0.71 -4.17; Si -2.57 -2.90 4.25; C 2.50 1.97 4.92; C -3.42 0.51 4.92; Si -3.83 2.21 4.24; Cu -0.03 0.01 -6.22; C 0.81 -3.86 4.92; Si -4.67 -0.72 4.25; C 0.40 4.16 4.91; C -2.56 3.42 4.92; Cu 6.32 -2.19 -0.09; Cu -6.33 2.22 -0.05; Cu 2.51 0.01 -6.22; Cu 1.24 2.21 -6.22; Cu 1.25 -2.17 -6.23; Cu -1.29 -2.17 -6.23; C 4.59 -0.24 4.91; Cu -1.29 2.20 -6.23; Cu -5.08 1.48 -4.17; Cu -2.57 0.01 -6.23; Si -0.46 1.24 6.82; Si 1.65 -0.95 6.82; Si -1.30 -1.68 6.81; C -0.04 -0.47 7.44; Si 2.49 1.96 6.82; Cu 3.78 -2.18 -6.23; Si -3.41 0.51 6.81; Cu -3.82 2.20 -6.25; C 0.81 2.46 7.44; C -2.14 1.72 7.44; Si 0.39 4.16 6.81; C 2.91 0.26 7.44; Cu 5.03 0.01 -6.23; Si -2.56 3.42 6.81; Cu -5.09 0.02 -6.23; C -2.99 -1.20 7.43; Si -6.76 1.48 4.26; C 2.07 -2.66 7.44; C -0.88 -3.38 7.43; Si 4.60 -0.23 6.81; Cu 1.23 0.75 -8.28; Cu -0.01 -1.44 -8.29; Cu -1.31 0.72 -8.29; Cu -0.04 2.92 -8.29; Cu 2.53 -1.44 -8.29; Cu -2.58 -1.45 -8.29; C -5.09 1.00 7.44; Cu 6.30 -2.17 -6.23; Cu 3.75 0.76 -8.28; Cu -1.29 -3.61 -8.29; Cu 2.48 2.97 -8.29; Cu 1.25 -3.61 -8.32; Cu -6.34 2.22 -6.24; Si -5.51 2.70 6.81; Cu -2.55 2.91 -8.32; C 5.02 -1.93 7.43; Cu -3.85 0.75 -8.32; Si -0.04 -0.47 9.34; Si 0.81 2.45 9.34; Si -2.14 1.72 9.34; Si 2.91 0.26 9.34; Cu 5.04 -1.45 -8.29; Si -2.99 -1.20 9.33; Si 2.07 -2.66 9.34; Si -0.88 -3.38 9.33; C 1.23 0.75 9.95; C -1.72 0.01 9.96; C 0.39 -2.18 9.96; Cu -0.09 1.40 -10.31; Cu 1.32 -0.72 -10.31; C -0.88 2.94 9.96; Cu -1.26 -0.82 -10.34; C 3.34 -1.44 9.96; C -2.56 -2.90 9.95; Si -5.09 1.00 9.34; Cu 2.46 1.57 -10.31; Si 5.02 -1.93 9.33; Cu 0.01 -2.93 -10.39; Cu -2.59 1.41 -10.40; C -3.83 2.21 9.98; C -4.67 -0.71 9.96; Cu 1.11 3.68 -10.34; Cu 3.83 -0.62 -10.34; Cu -2.56 -2.90 -10.39; Cu -3.82 -0.66 -10.39; Cu -1.35 3.65 -10.39; Cu 2.56 -2.89 -10.40; Cu -5.14 1.53 -10.40; Si 1.23 0.75 11.87; Si -1.72 0.01 11.87; Si 0.39 -2.17 11.86; C -6.78 1.49 9.96; Si -0.88 2.93 11.86; C -0.46 1.23 -12.26; C -1.29 -1.70 -12.21; C 1.66 -0.96 -12.26; Si 3.34 -1.43 11.87; Si -2.56 -2.90 11.84; C 2.49 1.97 -12.26; C -3.40 0.50 -12.20; Si -3.83 2.21 11.88; Si -4.67 -0.70 11.86; C -2.56 3.43 -12.20; C 4.61 -0.21 -12.21; C -5.52 2.69 -12.20; Si -6.79 1.48 11.87; C 6.69 -2.41 -12.21"}, "run_times": ["relaxations with the learned potential PET-MAD, which propose the guest's sites, 3 runs (108 to 163 atoms): 94 to 341 s each on 16 vCPUs (AMD EPYC).", "r²SCAN relaxation, 13 runs (108 to 163 atoms): 78 to 190 s each on 8 vCPUs (AMD EPYC).", "r²SCAN single point, with a search for lower electronic states, in the DFT code, 7 runs (108 to 163 atoms): 354 to 1,593 s each on 16 vCPUs (AMD EPYC, AMD EPYC 9755, Intel Xeon).", "r²SCAN single point, with a search for lower electronic states, in the DFT code, 3 runs (108 to 163 atoms): 32 to 86 s each on one H200.", "PBEsol stresses of the perfect crystal, for its lattice, in the DFT code (1 atoms): 4 s on 16 vCPUs (AMD EPYC).", "PBEsol single point, with a search for lower electronic states, in the DFT code, 2 runs (108 atoms): 428 to 553 s each on 8 vCPUs (AMD EPYC).", "RPBE stresses of the perfect crystal, for its lattice, in the DFT code (1 atoms): 5 s on 16 vCPUs (AMD EPYC).", "RPBE single point, with a search for lower electronic states, in the DFT code, 2 runs (108 atoms): 426 to 593 s each on 8 vCPUs (AMD EPYC).", "PBEsol single point, with a search for lower electronic states, in the DFT code (163 atoms): 407 s on 16 vCPUs (AMD EPYC).", "PBEsol single point, with a search for lower electronic states, in the DFT code, 2 runs (163 atoms): 23 to 76 s each on one H200.", "RPBE single point, with a search for lower electronic states, in the DFT code (163 atoms): 908 s on 16 vCPUs (AMD EPYC 9755).", "RPBE single point, with a search for lower electronic states, in the DFT code, 2 runs (163 atoms): 25 to 63 s each on one H200.", "r²SCAN relaxation (163 atoms): 30 s on one H200.", "r²SCAN relaxation, 5 runs (163 to 164 atoms): 720 to 2,615 s each on 16 vCPUs (Intel Xeon).", "r²SCAN single point, with a search for lower electronic states, in the DFT code, 3 runs (163 to 164 atoms): 808 to 3,263 s each on 32 vCPUs (Intel Xeon).", "PBEsol single point, with a search for lower electronic states, in the DFT code, 3 runs (163 to 164 atoms): 754 to 2,554 s each on 32 vCPUs (Intel Xeon).", "RPBE single point, with a search for lower electronic states, in the DFT code, 3 runs (163 to 164 atoms): 515 to 1,186 s each on 32 vCPUs (AMD EPYC, Intel Xeon)."]}